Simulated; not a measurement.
{"formula": "Ba2TeSe3", "space_group": "Immm", "property": "phonon spectrum", "method": {"name": "harmonic phonons by finite displacements in r²SCAN+rVV10", "program": "Our DFT code for the forces and phonopy 4.13 for the interpolation, with our own scripts for the force constants and sums", "known_error": "In our tests of r²SCAN, 11 of 136 crystals with a measured structure had an imaginary mode, and in 7 crystals whose lowest mode was at 20i to 73i cm⁻¹, VASP's lay within 9 cm⁻¹ of it."}, "notes": ["The force constants are from frozen waves at 5 distinct wavevectors, on a superlattice that is at least 8 Å across.", "The electrons are smeared by 0.15 eV, which weakens any anomaly that comes from the Fermi surface.", "The zone's boundary is listed only where a wave doubles the cell.", "In a metal an imaginary mode can depend on the functional: in our test on a compound without moments, one of about 70i cm⁻¹ in r²SCAN was a real 75 in PBEsol.", "The k-points can move a metal's low modes far: in our tests a denser mesh raised one by half in one metal, and made a large imaginary one real in another.", "The dispersion's lines are in the reciprocal axes of the conventional cell, and run from Γ up to the wave that doubles the primitive cell. A point with * is interpolated, which is least sure for the lowest branches, and can make a real mode imaginary. On a superlattice under 10 Å across, a low mode with * can be off by half or more, as one was in our test of HfVGe.", "A negative frequency is an imaginary one.", "Wavevectors q are in the reciprocal axes of the conventional cell.", "The values leave out spin–orbit coupling."], "caution": "Some of these results are doubtful; see the notes after them.", "values": {"has_imaginary_modes": true, "most_imaginary_frequency_cm-1": -44, "most_imaginary_at": "Γ", "highest_frequency_cm-1": 198, "optical_frequencies_at_gamma_cm-1": [-44, 38, 42, 44, 79, 82, 91, 91, 91, 102, 105, 121, 145, 166, 174], "frequencies_at_zone_boundary_cm-1": {"q = (0, 0, 1)": [-43, 17, 28, 32, 33, 45, 60, 74, 79, 82, 83, 87, 94, 105, 144, 161, 175, 186], "q = (1/2, 0, 1/2)": [23, 36, 43, 44, 46, 63, 77, 91, 94, 94, 94, 104, 111, 117, 132, 148, 161, 175], "q = (0, 1/2, 1/2)": [26, 29, 40, 51, 60, 61, 68, 79, 82, 94, 99, 106, 107, 151, 151, 161, 177, 198], "q = (1/2, 1/2, 0)": [40, 40, 52, 54, 67, 74, 83, 85, 89, 92, 99, 101, 117, 133, 144, 160, 173, 197]}, "dispersion_cm-1": {"(ζ, 0, 0)": {"ζ = 0": [-44, 0, 0, 0, 38, 42, 44, 79, 82, 91, 91, 91, 102, 105, 121, 145, 166, 174], "ζ = 1/4*": [-18, 25, 28, 44, 44, 59, 62, 83, 85, 91, 92, 96, 97, 118, 122, 144, 164, 175], "ζ = 1/2*": [27, 37, 44, 46, 46, 58, 73, 91, 94, 94, 103, 104, 109, 117, 130, 147, 162, 175], "ζ = 3/4*": [-22, 36, 36, 46, 50, 54, 61, 77, 86, 88, 95, 97, 99, 111, 144, 160, 167, 175], "ζ = 1": [-43, 17, 28, 32, 33, 45, 60, 74, 79, 82, 83, 87, 94, 105, 144, 161, 175, 186]}, "(0, ζ, 0)": {"ζ = 0": [-44, 0, 0, 0, 38, 42, 44, 79, 82, 91, 91, 91, 102, 105, 121, 145, 166, 174], "ζ = 1/4*": [-28, 23, 29, 36, 48, 50, 78, 78, 87, 90, 98, 100, 106, 129, 130, 147, 165, 190], "ζ = 1/2*": [26, 29, 37, 52, 61, 66, 68, 78, 79, 95, 100, 105, 107, 142, 159, 160, 178, 198], "ζ = 3/4*": [-27, 27, 33, 45, 58, 59, 76, 77, 81, 86, 93, 93, 106, 128, 144, 161, 176, 190], "ζ = 1": [-43, 17, 28, 32, 33, 45, 60, 74, 79, 82, 83, 87, 94, 105, 144, 161, 175, 186]}, "(0, 0, ζ)": {"ζ = 0": [-44, 0, 0, 0, 38, 42, 44, 79, 82, 91, 91, 91, 102, 105, 121, 145, 166, 174], "ζ = 1/4*": [-43, 6, 9, 22, 37, 40, 44, 79, 82, 83, 90, 93, 104, 105, 127, 146, 169, 174], "ζ = 1/2*": [-43, 11, 17, 36, 38, 42, 45, 71, 78, 83, 88, 94, 101, 105, 139, 148, 174, 177], "ζ = 3/4*": [-43, 15, 24, 34, 35, 45, 59, 65, 79, 82, 87, 92, 94, 105, 143, 156, 175, 183], "ζ = 1": [-43, 17, 28, 32, 33, 45, 60, 74, 79, 82, 83, 87, 94, 105, 144, 161, 175, 186]}}, "density_of_states": {"bin_width_cm-1": 10, "percent_of_modes": [0, 1, 2, 8, 9, 5, 6, 7, 12, 12, 5, 5, 1, 2, 7, 2, 5, 3, 2, 2], "percent_imaginary": 1.6}, "mean_frequency_cm-1": null, "zero_point_energy_meV_per_atom": null, "vibrational_entropy_J_per_K_mol_atoms": null, "isochoric_heat_capacity_J_per_K_mol_atoms": null}, "structure": {"cell": {"a": 4.34, "b": 5.388, "c": 17.029}, "sites": [["Ba", "4i", 0, 0, 0.3542], ["Te", "2a", 0, 0, 0], ["Se", "2d", 0.5, 0, 0.5], ["Se", "4i", 0, 0, 0.1656]], "relaxed_in": "r²SCAN+rVV10", "starting_structure": "a calculated one from the Alexandria database"}, "ground_state": {"method": "r²SCAN+rVV10", "program": "our DFT code", "energy_above_hull_meV_per_atom": 43, "magnetic_order": "none"}, "notes_on_the_results": {"notes": ["The imaginary modes weren't calculated again with more k-points, although too few can make one where the bands are steep.", "There are imaginary modes at 2 of the 5 wavevectors that were calculated. The lowest calculated mode is 44i cm⁻¹ at Γ. It has 62% of its kinetic energy on Te, 28% on Se and 10% on Ba, and moves the atoms mostly along a. Te moves furthest. So the crystal, as calculated, would distort at 0 K, unless zero-point motion prevents it. Heat can make such a structure stable, which harmonic phonons can't show.", "The sums over the modes don't count as values, since they need every mode to be real. With every imaginary mode, which is 1.6% of all, taken as a real one of the same size, the sums over the zone give a mean frequency of 94 cm⁻¹, a zero-point energy of 17.4 meV per atom, and at 298 K an entropy of 48.5 and a heat capacity of 24.4 J/(K·mol of atoms)."]}, "run_times": {"this_property": ["Our DFT code, r²SCAN+rVV10 single point (6 atoms, 512 k-points): 27 s on 4 vCPUs (AMD EPYC).", "Our DFT code, r²SCAN+rVV10 single point, 32 runs: from 18 s (6 atoms, 512 k-points) to 47 s (12 atoms, 256 k-points) on 16 vCPUs (AMD EPYC), summing to 17 min.", "phonopy, phonon spectrum and thermal properties from given force constants (6 atoms): 1 s on 4 vCPUs (Intel Xeon).", "phonopy, phonon density of states from given force constants (6 atoms): 1 s on 4 vCPUs (Intel Xeon).", "phonopy, phonon dispersion from given force constants (6 atoms): 1 s on 4 vCPUs (Intel Xeon).", "Together these used 4.7 vCPU-hours."]}}